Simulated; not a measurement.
{"formula": "HfPd9In2", "space_group": "P4/mmm", "property": "optical response and colour of a metal", "method": {"name": "r²SCAN", "program": "dft", "known_error": "In our tests on 21 metals, its reflectance near 633 nm missed the measured one by 4 percentage points in the median, but by 19 to 28 in copper, TiN and AuAl₂, and in an earlier test by 38 in VN."}, "notes": ["The spectrum is that of independent particles, without local fields or spin–orbit coupling. The free electrons' damping isn't calculated, but taken as 0.1 eV. The transitions between bands are smeared by 0.1 eV, and their lifetimes, which would smooth peaks and dips, are left out.", "A reflectance is a flat surface's at normal incidence, and the colour is that of its mirror reflection in daylight. They and ε are means over polarisations. The film is free-standing and has that mean ε, and the sunlight is AM1.5G. The sphere is far smaller than the wavelength, and a value for a range is a mean over photon energy.", "The lowest plasmon is taken as the first energy at which ε₁ rises through zero with an ε₂ under 2, or under 5 if that zero is sharp."], "structure": {"cell": {"a": 3.99, "c": 12.012}, "sites": [["Hf", "1a", 0, 0, 0], ["Pd", "1c", 0.5, 0.5, 0], ["Pd", "2e", 0, 0.5, 0.5], ["Pd", "2h", 0.5, 0.5, 0.3304], ["Pd", "4i", 0, 0.5, 0.1627], ["In", "2g", 0, 0, 0.3353]], "relaxed_in": "r²SCAN", "starting_structure": "a calculated one from the Alexandria database"}, "values": {"unscreened_plasma_energy_of_free_electrons_eV": 3.81, "least_unscreened_plasma_energy_over_polarisations_eV": 2.83, "polarisation_of_plasmon_and_onset": "across c", "lowest_plasmon_eV": null, "interband_onset_eV": null, "reflectance_percent": {"450 nm": 62, "550 nm": 65, "633 nm": 57, "650 nm": 57}, "permittivity_at_633_nm": {"ε1": 7.0, "ε2": 31}, "interband_ε2": {"0.5 eV": 59, "0.75 eV": 47, "1 eV": 24, "1.25 eV": 23, "1.5 eV": 26, "2 eV": 31, "3 eV": 12, "5 eV": 7.3}, "colour_CIELAB": {"L*": 84, "a*": -7, "b*": 1, "C*": 7}, "sunlight_absorbed_by_an_opaque_piece_percent": 41, "daylight_through_a_10_nm_film_percent": 13, "width_of_hyperbolic_range_eV": 0.0, "absorption_of_a_small_sphere_in_water_um2_per_um3": {"400 to 700 nm": 13, "700 to 1350 nm": 4.6}, "mean_interband_ε2_from_800_to_2500_nm": 34}, "ground_state": {"method": "r²SCAN", "program": "dft", "energy_above_hull_meV_per_atom": 12, "magnetic_order": "none"}, "notes_on_the_results": {"notes": ["The free electrons' plasma energy is 3.81 eV (4.2 across c and 2.8 along c). The plasmon is given for light polarised across c, where the crystal conducts best. That polarisation's ε₁ first rises through zero at 1.00 eV, but with an ε₂ of 23 that is too damped to count as a plasmon. That polarisation has no plasmon up to 24 eV.", "Up to 8 eV, the mean ε₂ of the transitions between bands has local peaks of 59 at 0.6 eV and 35 at 2.2 eV. For light polarised across c, the ε₂ of the transitions between bands is already over 1 at 0.3 eV, the lowest energy that is looked at, so no onset is given.", "At 633 nm, depending on the polarisation, it reflects 56% across c and 59% along c, a contrast of 3 points.", "The absorption of a small sphere of it in water has no strong, clear peak between 0.5 and 5 eV, but rises to 72 μm² per μm³ by 5 eV. The sphere's plasmon needs ε₁ near −3.5 and a small ε₂.", "From 0.31 eV to 0.72 eV, ε₁ is negative for one polarisation and positive for another, and that is the widest of several such stretches. But to count as hyperbolic it has to be larger in size than ε₂ in both, and no such range is 0.05 eV wide. Within that stretch it comes nearest at 0.46 eV, where ε is −34 + 72i across c and 32 + 69i along c."]}, "run_times": {"this_property": ["r²SCAN single point with independent-particle optics (12 atoms, 324 k-points, 162-point k-mesh for the optics, 216 bands, k·p interpolation between the k-points): 3.5 min on 4 vCPUs (AMD EPYC)."]}}